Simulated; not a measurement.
{"formula": "NdCuSi", "space_group": "P6_3/mmc", "property": "electron–phonon coupling and superconductivity", "method": {"name": "Harmonic phonons and their coupling to the electrons by linear response in r²SCAN, without spin–orbit coupling, and then the isotropic Eliashberg equations, with an assumed μ* of 0.13, the conventional value (arXiv:cond-mat/9604124), which we take at the phonons' root mean square energy", "program": "our DFT code", "known_error": "In our tests on 39 superconductors it gave 0.3 to 5.5 times the measured transition temperature, and typically 1.3 times, on 20 its λ was typically 1.5 times the value inferred from experiment, and a few metals that hardly superconduct, or don't, got transitions of up to 12 K, but no crystal in those tests has 4f moments."}, "notes": ["The mesh of phonons stands for a supercell 12 Å wide. The electrons' smearing of 0.4 eV, with which the phonons were calculated, can hide a weak charge-density wave. For the sums over the Fermi surface, the phonons and their coupling were interpolated onto a much denser mesh.", "With an eighth of the points on the mesh for the Fermi surface, λ comes out within 1%. The full mesh's density of states is within 3% of the converged one. The phonons' own mesh wasn't refined. At q = (0.5, 0, 0) and q = (0.5, 0, 0.5) in the reciprocal axes of the cell that is given, where a distortion would double the primitive cell, the phonons are merely interpolated, so an instability there could be missed.", "The 4f moments of Nd, which would break the pairs and could remove any transition, are left out.", "A transition temperature of zero means that none was found down to 0.1 K.", "The remaining notes are on the crystal's structure and ground state.", "Nd is calculated as trivalent, with its 4f electrons held in the core, so their moment and levels are left out. Its PAW file is pslibrary's, regenerated with an added f projector that was set by agreement with VASP."], "caution": "The crystal's structure or ground state is in some doubt; see the notes after the results.", "structure": {"cell": {"a": 4.162, "c": 8.121}, "sites": [["Nd", "2a", 0, 0, 0], ["Cu", "2c", "1/3", "2/3", 0.25], ["Si", "2d", "1/3", "2/3", 0.75]], "relaxed_in": "r²SCAN", "starting_structure": "a measured one from the Crystallography Open Database"}, "values": {"electron_phonon_coupling_lambda": 0.31, "lambda_by_the_element_that_moves": {"Nd": 0.12, "Cu": 0.08, "Si": 0.11}, "three_lowest_branches_share_of_lambda_percent": 25, "most_strongly_coupled_share_of_the_zone_that_gives_half_of_lambda_percent": 19, "superconducting_temperature_without_4f_moments_K": 0.0, "superconducting_temperature_at_other_mu_star_without_4f_moments_K": {"0.10": 0.11, "0.16": 0}, "superconducting_temperature_anisotropic_without_4f_moments_K": 0.0, "sommerfeld_coefficient_with_phonon_enhancement_mJ_per_K2_per_mol_of_formula_units": 4.1, "states_of_both_spins_at_fermi_level_per_eV_per_atom": 0.44, "plasma_energy_eV": 2.9, "root_mean_square_fermi_speed_1e6_m_per_s": 0.39, "coupling_weighted_logarithmic_mean_phonon_energy_meV": 15, "coupling_weighted_root_mean_square_phonon_energy_meV": 20, "lambda_times_mean_square_phonon_energy_meV2": 130, "phonon_energy_below_which_half_of_lambda_lies_meV": 15, "highest_phonon_energy_meV": 41}, "ground_state": {"method": "r²SCAN", "program": "our DFT code", "energy_above_hull_meV_per_atom": 0, "magnetic_order_without_4f_moments": "none"}, "notes_on_the_results": {"notes": ["The remaining notes are on the crystal's structure and ground state.", "Learned potentials relaxed some other structures of this formula and put them higher, and DFT didn't calculate them, so one may still be lower."]}, "run_times": {"this_property": ["Our DFT code, r²SCAN single point, 2 runs (6 atoms): 5 s (108 k-points) and 5 s (864 k-points) on 4 vCPUs.", "Our DFT code, r²SCAN relaxation (6 atoms, 405 k-points, 5 steps): 8 s on 4 vCPUs (AMD EPYC).", "Our DFT code, r²SCAN DFPT electron–phonon coupling with its ground state, Boltzmann resistivity and Eliashberg equations (6 atoms, 486 k-points, 18-point q-mesh, 9,216-point fine k- and q-mesh): 7.6 min on 60 vCPUs (AMD EPYC).", "Together these used 7.6 vCPU-hours."]}}